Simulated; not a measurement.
{"formula": "PdAu3", "space_group": "Pm-3m", "property": "relaxed structure and ground state", "method": {"name": "MS2", "program": "VASP 6.6.1", "in_general": "The crystal is relaxed with density functional theory in VASP, a plane-wave PAW code, using MS2, a meta-GGA functional, with spin. DFT starts from a learned potential's guess (PET-MAD or PET-OMat) where that lies near the starting structure, and from the starting structure too where the guess goes far. A few collinear magnetic orders are tried wherever a moment survives, and the relaxation keeps the starting symmetry unless such an order lowers it. All this is at 0 K, for perfectly ordered crystals, without zero-point energy, spin–orbit coupling, a Hubbard U or long-range dispersion forces. VASP gives the energies, forces and stresses, and our own optimiser moves the atoms and the cell, with the stress corrected for the finite cutoff. In our tests, runs on one structure settled in states up to 0.17 eV per atom apart, and volumes were up to 8% too small.", "caveats": ["It usually exists as a random alloy. This is an ordered model of it, of the Cu₃Au type."]}, "values": {"volume_Å3_per_atom": 16.27, "density_g_per_cm3": 17.79, "formation_energy_eV_per_atom": -0.073, "band_gap_eV": 0.0, "magnetic_order": "none"}, "structure": {"cell": {"a": 4.022}, "sites": [["Pd", "1a", 0, 0, 0], ["Au", "3c", 0, 0.5, 0.5]], "relaxed_in": "MS2", "starting_structure": "a calculated one from the Materials Project", "before_relaxation": {"space_group": "Pm-3m", "cell": {"a": 4.071}, "sites": [["Pd", "1a", 0, 0, 0], ["Au", "3c", 0, 0.5, 0.5]]}}, "notes_on_the_results": {"notes": ["Relaxed PdAu₃: space group Pm-3m, 4 atoms in the primitive cell, 16.27 Å³ per atom, 17.79 g/cm³", "Neighbours: Pd has 12 Au at 2.84 Å [cuboctahedron]. Au has 4 Pd at 2.84 Å and 8 Au at 2.84 Å [cuboctahedron].", "Formation energy: −0.073 eV per atom, from fcc Pd (space group Fm-3m, ferromagnetic in MS2, unlike the real metal) and fcc Au (space group Fm-3m).", "Magnetism: no moments. No lower state came from starting with parallel spins.", "Band gap (MS2): none, so it is a metal. The density of states at the Fermi level, averaged over about 0.1 eV, is 0.38 per eV per atom."]}, "run_times": {"this_calculation": ["The learned potential PET-MAD, first guess at the structure, which DFT may not use (4 atoms): 17 s on 4 vCPUs (AMD EPYC).", "VASP, MS2 single point, 3 runs (4 atoms, light settings): from 44 s (500 k-points) to 91 s (5×5×5 k-mesh, spin-polarised) on 4 vCPUs, summing to 3.7 min.", "The learned potential PET-OMat, finite-difference Hessian to precondition DFT's relaxation, 2 runs (4 atoms): 11 s each on 4 vCPUs (AMD EPYC).", "VASP, MS2 relaxation (4 atoms, 250 k-points, 4 steps): 3.8 min on 4 vCPUs (AMD EPYC).", "VASP, MS2 relaxation (4 atoms, 13×13×13 k-mesh, 3 steps): 1.8 min on 16 vCPUs (AMD EPYC).", "VASP, MS2 single point with band energies (4 atoms, 686 k-points, bands at 100 k-points): 4.0 min on 4 vCPUs (AMD EPYC).", "Together these used 77 vCPU-minutes."]}}